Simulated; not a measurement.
{"formula": "Sc2Co2In", "space_group": "Cmmm", "property": "plasma frequency and Fermi velocity", "method": {"name": "r²SCAN", "program": "The DFT code and BoltzTraP2 26.3.1", "known_error": "In our tests on 28 metals, its plasma frequencies missed the measured ones by 13% in the median and were mostly too high, most of all in the magnets Fe and FeSn, at 1.7 and 2.6 times the measured."}, "notes": ["BoltzTraP2 interpolated the bands from 1023 irreducible k-points. The sums over the Fermi surface are at 300 K, without spin–orbit coupling. The plasma frequency is Drude's, unscreened. All electrons are taken to have one mean free path λ, which isn't calculated. Correlations that make electrons heavier are left out.", "These are the figures of the magnetic order that is given, and can change much with that order.", "The remaining notes are on the crystal's structure and ground state.", "r²SCAN puts the magnetic metals Cr, Fe and Co too low in energy beside many of their compounds, so one that has been made can seem unstable, most of all where that element is among its competing phases.", "r²SCAN can give a metal moments that are too large, or that the real one lacks, and can choose the wrong order."], "structure": {"cell": {"a": 3.659, "b": 14.052, "c": 3.428}, "sites": [["Sc", "4i", 0, 0.1373, 0], ["Co", "4j", 0, 0.3007, 0.5], ["In", "2c", 0.5, 0, 0.5]], "relaxed_in": "r²SCAN", "starting_structure": "a calculated one from the Alexandria database"}, "values": {"plasma_frequency_eV": 4.13, "rms_fermi_velocity_1e5_m_per_s": 5.39, "resistivity_times_mean_free_path_1e-16_ohm_m2": 16.5, "lowest_plasma_frequency_eV": 2.67, "highest_plasma_frequency_eV": 4.81, "resistivity_times_mean_free_path_along_best_axis_1e-16_ohm_m2": 13.0, "resistivity_times_mean_free_path_along_worst_axis_1e-16_ohm_m2": 35.7, "spin_polarisation_of_current_percent": 32}, "ground_state": {"method": "r²SCAN", "program": "dft", "energy_above_hull_meV_per_atom": 52, "magnetic_order": "ferromagnetic"}, "notes_on_the_results": {"notes": ["The plasma frequency is 4.81 eV along a, 4.58 along c and 2.67 along b, with a root mean square of 4.13.", "The resistivity times λ is 13.0 × 10⁻¹⁶ Ω m² along a, 13.1 along c and 35.7 along b, with a harmonic mean of 16.5.", "The mean plasma frequency is 3.36 eV for the majority spin and 2.41 eV for the minority spin, which add in squares. In these sums the two spins have 0.21 and 0.19 states per eV and atom, with root-mean-square velocities of 6.03 and 4.57 × 10⁵ m/s. With one relaxation time, the current's spin polarisation is 32%, in favour of the majority spin."]}, "run_times": {"this_property": ["r²SCAN single point with band energies, 5 runs (5 atoms, 1,024 k-points, spin-polarised): from 14 s (bands at 402 k-points) to 23 s (bands at 320 k-points) on 16 vCPUs (AMD EPYC), summing to 94 s.", "BoltzTraP2, band interpolation and Boltzmann transport, 3 runs (5 atoms, 9 bands): from 13 s (402 irreducible k-points) to 19 s (1,023 irreducible k-points) on 4 vCPUs (AMD EPYC), summing to 46 s.", "Together these used 28 vCPU-minutes."]}}